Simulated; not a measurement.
{"formula": "KOsOBr4", "space_group": "C2/m", "property": "effective masses", "method": {"name": "r²SCAN+rVV10 without spin–orbit coupling or phonons, as the bare bands' conductivity masses, averaged over each edge's carriers at 300 K", "program": "The DFT code and BoltzTraP2 26.3.1"}, "notes": ["The layers lie in the bc plane.", "A carrier's mass is the harmonic mean over directions.", "The distance to the next band is the least at one k-point, among the states within 0.1 eV of the edge.", "The masses are averaged over magnetic domains.", "Spin–orbit coupling on its heavy atoms can change the masses markedly.", "The moments are held in their order, which a real crystal may have lost at 300 K. Another order, even of nearly the same energy, can halve or double a heavy mass.", "The remaining notes are on the crystal's structure and ground state.", "Without a U, the gap in r²SCAN+rVV10 of a compound with moments on an open d shell can be several times too narrow.", "r²SCAN+rVV10 can choose the wrong magnetic order, or give one to a crystal that really has none."], "caution": "Some of these results are doubtful; see the notes after them.", "structure": {"cell": {"a": 13.017, "b": 3.758, "c": 7.519, "beta": 107.51}, "sites": [["K", "2a", 0, 0, 0], ["Os", "2d", 0, 0.5, 0.5], ["O", "2c", 0, 0, 0.5], ["Br", "4i", 0.3538, 0, 0.1932], ["Br", "4i", 0.3592, 0, 0.6624]], "relaxed_in": "r²SCAN+rVV10", "starting_structure": "a calculated one, made by putting other elements into a structure from the Materials Project or the Crystallography Open Database and relaxing it with the learned potential PET-OMat"}, "values": {"electron_mass_mₑ": 4.0, "electron_masses_by_direction_mₑ": {"at 4° from a": 1.8, "at 4° from the normal to the ab plane": 10, "along b": 13}, "electron_mass_within_layers_mₑ": 9.9, "electron_density_of_states_mass_mₑ": 6.6, "effective_density_of_conduction_states_at_300_K_per_cm3": 4.2e+20, "distance_to_the_next_conduction_band_of_its_spin_eV": 0.7, "hole_mass_mₑ": 1.5, "hole_masses_by_direction_mₑ": {"along b": 0.75, "at 3° from a": 1.6, "at 3° from the normal to the ab plane": 18}, "hole_mass_within_layers_mₑ": 1.4, "hole_density_of_states_mass_mₑ": 2.3, "effective_density_of_valence_states_at_300_K_per_cm3": 8.8e+19, "distance_to_the_next_valence_band_of_its_spin_eV": 0.08}, "ground_state": {"method": "r²SCAN+rVV10", "program": "dft", "energy_above_hull_meV_per_atom": 4, "magnetic_order": "antiferromagnetic"}, "notes_on_the_results": {"notes": ["The gap of these bands, 0.13 eV, is well under HSE06's, 0.34, so their edges may be other states than the real ones, or have other shapes.", "The magnetic cell is twice as large as the crystal's primitive cell. That folds the bands, so the next band can be the same one, brought from another wavevector.", "The remaining notes are on the crystal's structure and ground state.", "The ground state leaves out spin–orbit coupling, which is strong on Os, and can change or remove the moments, and with them the order and any gap.", "A further run with spin–orbit coupling ended with markedly other moments than the ground state's, which may or may not be the coupling's doing."], "on_the_method": {"known_error": "We have no test on magnets or on bands as narrow as its electrons', whose masses depend strongly on the functional, and whose real carriers often hop as small polarons."}}, "run_times": {"this_property": ["r²SCAN+rVV10 single point with band energies, 6 runs (14 atoms, 120 k-points, spin-polarised): from 13 s (bands at 76 k-points) to 75 s (bands at 320 k-points) on 16 vCPUs, summing to 3.5 min.", "BoltzTraP2, band interpolation and Boltzmann transport (14 atoms, 6 bands, 603 irreducible k-points): 5 s on 4 vCPUs (AMD EPYC).", "Together these used 56 vCPU-minutes."]}}